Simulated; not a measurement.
{"formula": "BaTiS3", "space_group": "Pnma", "property": "spin–orbit splittings at the band edges", "method": {"name": "r²SCAN with spin–orbit coupling", "program": "dft", "known_error": "In our tests on 11 semiconductors with no atom heavier than tellurium, r²SCAN's split-off energies were typically 5% under the measured ones (in Carrier and Wei, arXiv:cond-mat/0403409), while its gaps are usually too narrow, and its spin splittings have had only one test against measurement (Sakano et al., arXiv:1205.3005)."}, "notes": ["The bands, and so the gap, were made self-consistent with spin–orbit coupling, with no atom moved.", "The crystal has an inversion, which with time reversal keeps every level twofold, so no band's spins are split.", "Coordinates of k are in the reciprocal axes of the conventional cell."], "caution": "The crystal's structure or ground state is in some doubt; see the notes after the results.", "structure": {"cell": {"a": 6.794, "b": 9.611, "c": 6.859}, "sites": [["Ba", "4c", 0.0149, 0.25, 0.4982], ["Ti", "4a", 0, 0, 0], ["S", "4c", 0.001, 0.25, 0.9577], ["S", "8d", 0.2339, 0.522, 0.7349]], "relaxed_in": "r²SCAN", "starting_structure": "a calculated one from the Alexandria database"}, "values": {"r²SCAN_gap_without_the_coupling_eV": 0.24, "r²SCAN_gap_with_the_coupling_eV": 0.24, "valence_top_at": "near k = (0, 0.33, 0)", "conduction_bottom_at": "Γ", "valence_spin_splitting_meV": 0, "valence_spin_splitting_coefficient_α_eV_Å": 0, "conduction_spin_splitting_meV": 0, "conduction_spin_splitting_coefficient_α_eV_Å": 0}, "measured": ["Measured on BaTiS3 (hexagonal room-temperature phase, P63cm): band gap 0.3 eV (300 K, scanning tunnelling spectroscopy).", "Measured on BaTiS3 (hexagonal, P63cm): band gap 0.3 eV (approximate value)."], "ground_state": {"method": "r²SCAN", "program": "dft", "energy_above_hull_meV_per_atom": 54, "magnetic_order": "none"}, "notes_on_the_results": {"notes": ["Without the coupling, neither edge is a threefold level that lies clear of the other bands, so no split-off energy is given.", "The remaining notes are on the crystal's structure and ground state.", "The crystal lies 54 meV per atom above another structure of this formula, one from Alexandria in space group Cc.", "Another structure of this formula, one from the Materials Project in space group P6_3/mmc, lies 40 meV per atom below the crystal.", "In r²SCAN, a gap as narrow as this crystal's is often half the real one, or less."]}, "run_times": {"this_property": ["r²SCAN+SOC single point with band energies (20 atoms, 36 k-points, with a search for the band edges over many further k-points): 26 s on 16 vCPUs (Intel Xeon)."]}}